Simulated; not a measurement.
{"formula": "Sc3Zn3In2", "space_group": "Cmcm", "property": "plasma frequency and Fermi velocity", "method": {"name": "r²SCAN", "program": "The DFT code and BoltzTraP2 26.3.1", "known_error": "In our tests on 28 metals, its plasma frequencies missed the measured ones by 13% in the median and were mostly too high, most of all in the magnets Fe and FeSn, at 1.7 and 2.6 times the measured."}, "notes": ["BoltzTraP2 interpolated the bands from 2106 irreducible k-points. The sums over the Fermi surface are at 300 K, without spin–orbit coupling. The plasma frequency is Drude's, unscreened. All electrons are taken to have one mean free path λ, which isn't calculated. Correlations that make electrons heavier are left out.", "These are the figures of the magnetic order that is given, and can change much with that order."], "caution": "The crystal's structure or ground state is in some doubt; see the notes after the results.", "structure": {"cell": {"a": 4.258, "b": 10.801, "c": 13.922}, "sites": [["Sc", "4c", 0, 0.1503, 0.25], ["Sc", "8f", 0, 0.4327, 0.118], ["Zn", "4c", 0, 0.8757, 0.25], ["Zn", "8f", 0, 0.0947, 0.0443], ["In", "8f", 0, 0.2802, 0.5963]], "relaxed_in": "r²SCAN", "starting_structure": "a calculated one from the Alexandria database"}, "values": {"plasma_frequency_eV": 3.01, "rms_fermi_velocity_1e5_m_per_s": 3.18, "resistivity_times_mean_free_path_1e-16_ohm_m2": 18.6, "lowest_plasma_frequency_eV": 2.85, "highest_plasma_frequency_eV": 3.15, "resistivity_times_mean_free_path_along_best_axis_1e-16_ohm_m2": 16.7, "resistivity_times_mean_free_path_along_worst_axis_1e-16_ohm_m2": 20.5, "spin_polarisation_of_current_percent": 10}, "ground_state": {"method": "r²SCAN", "program": "dft", "energy_above_hull_meV_per_atom": 91, "magnetic_order": "ferromagnetic", "kind_of_order_is_decided_in_this_method": false}, "notes_on_the_results": {"notes": ["The plasma frequency is 3.15 eV along a, 3.01 along b and 2.85 along c, with a root mean square of 3.01.", "The resistivity times λ is 16.7 × 10⁻¹⁶ Ω m² along a, 19.0 along b and 20.5 along c, with a harmonic mean of 18.6.", "The mean plasma frequency is 2.23 eV for the majority spin and 2.02 eV for the minority spin, which add in squares. In these sums the two spins have 0.42 and 0.26 states per eV and atom, with root-mean-square velocities of 3.00 and 3.45 × 10⁵ m/s. With one relaxation time, the current's spin polarisation is 10%, in favour of the majority spin.", "The remaining notes are on the crystal's structure and ground state.", "The magnetic order is undecided, since the lowest states are too close to rank with confidence. DFT often gives a metal weak moments that the real one lacks, so this one's may not be real."]}, "run_times": {"this_property": ["r²SCAN single point with band energies, 11 runs (16 atoms, 288 k-points, spin-polarised): from 41 s (bands at 60 k-points) to 4.5 min (bands at 320 k-points) on 16 vCPUs (Intel Xeon), summing to 24 min.", "BoltzTraP2, band interpolation and Boltzmann transport, 5 runs (16 atoms, 23 bands): from 3 s (60 irreducible k-points) to 28 s (2,106 irreducible k-points) on 4 vCPUs, summing to 52 s.", "Together these used 6.6 vCPU-hours."]}}